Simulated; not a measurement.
{"formula": "CaNi2O4", "space_group": "I4_1/amd", "property": "relaxed structure and formation energy", "method": {"name": "r²SCAN+U (U = 2.4 eV on Ni)", "program": "dft", "known_error": "On oxides and halides with a U in our tests, it missed measured formation enthalpies by 0.03 eV per atom and volumes by 1% on average. Its competing phases and elements may have used any of our builds. Put on one zero, their energies agreed within 0.13 meV per atom in nine of ten, but about one magnetic run in fifty ended in another state."}, "notes": ["A learned potential took the relaxation's first steps, and DFT finished it. No distortion of lower symmetry was looked for, except any that an order of spins or orbitals brings, so the crystal may be unstable against one.", "The hull is built from a list of measured and predicted phases of these elements, in the same method. Most of those were relaxed by a learned potential and then loosely by DFT, which in a few left the potential's cell as it was.", "The energies of the metals with a U, and of O₂, F₂ and Cl₂, each have a shift that is fitted to measured formation enthalpies.", "The formation energy is relative to fcc Ca, Ni's fitted energy and O₂'s fitted energy.", "In our tests on oxides, the gap in r²SCAN with a U missed measured ones by 0.5 eV on average, and was about as often too wide as too narrow.", "r²SCAN+U can choose the wrong magnetic order, or give one to a crystal that really has none."], "caution": "Some of these results are doubtful; see the notes after them.", "values": {"formation_energy_eV_per_atom": -1.579, "energy_above_hull_meV_per_atom": 99, "band_gap_eV": 0.48, "gap_is_direct": false, "least_direct_gap_eV": 0.89, "density_g_per_cm3": 4.65, "volume_Å3_per_atom": 11.29, "magnetic_order": "ferromagnetic", "kind_of_order_is_decided_in_this_method": true, "net_moment_μB_per_formula_unit": 2.0, "dimensions_of_bonding": 3, "is_polar": false, "nearest_neighbours_Å": {"Ni–O": 1.9, "Ca–O": 2.17}, "neighbours": {"Ca": "4 O at 2.17 Å [CaO₄ tetrahedron, angles 96 to 117°]", "Ni": "6 O (4 at 1.90 and 2 at 2.20 Å) [NiO₆ octahedron, uneven bonds, angles 79 to 101°]", "O": "3 Ni (2 at 1.90 and 1 at 2.20 Å, the nearest two 97° apart) and 1 Ca at 2.17 Å"}, "shortest_distances_of_other_pairs_Å": {"Ni–Ni": 2.85, "Ca–Ni": 3.41, "Ca–Ca": 3.75}, "lowest_mixture_of_other_formulas": [{"formula": "Ni7O8", "space_group": "Fm-3m", "share_of_atoms": 0.536, "formation_energy_eV_per_atom": -1.166, "structure_is_from": "our own calculations"}, {"formula": "CaO2", "space_group": "C2/c", "share_of_atoms": 0.268, "formation_energy_eV_per_atom": -2.259, "structure_is_from": "OQMD"}, {"formula": "Ca3Ni2O6", "space_group": "R-3c", "share_of_atoms": 0.196, "formation_energy_eV_per_atom": -2.285, "structure_is_by_analogy": true}], "energy_above_that_mixture_meV_per_atom": 99}, "structure": {"origin_choice": 2, "cell": {"a": 5.696, "c": 9.745}, "sites": [["Ca", "4a", 0, 0.75, 0.125], ["Ni", "8d", 0, 0, 0.5], ["O", "16h", 0, 0.0328, 0.2747]], "relaxed_in": "r²SCAN+U (U = 2.4 eV on Ni)", "before_relaxation": {"source": "a calculated one from the Materials Project", "space_group": "I4_1/amd", "origin_choice": 2, "cell": {"a": 5.791, "c": 9.804}, "sites": [["Ca", "4a", 0, 0.75, 0.125], ["Ni", "8d", 0, 0, 0.5], ["O", "16h", 0, 0.0345, 0.2721]]}}, "notes_on_the_results": {"notes": ["In a separate calculation of its elastic constants at 0 K, a strain lowered the structure's energy, so it came out mechanically unstable. These values are for it undistorted.", "Through its 4 O, Ca shares corners with 12 Ni. Through its 6 O, Ni shares edges with 6 Ni, and corners with 6 Ca.", "Another structure of this formula, one from the Materials Project in space group Pnma, lies 90 meV per atom below the crystal. That structure has a formation energy of −1.669 eV per atom and 9.9 Å³ per atom, and is listed with 28 atoms in its primitive cell. On its own mesh of k-points, that structure's gap is zero in r²SCAN+U (a full calculation may find another magnetic order, and a gap that differs by about 1 eV).", "The gap depends on the magnetic order: on the k-points of the final runs in r²SCAN+U, an order with opposed spins at +3.0 meV per Ni has a gap about 0.4 eV wider than the given order's.", "Occupations of the d shells' natural orbitals, out of 1 for each spin, with U = 2.4 eV on Ni: Ni, majority 1.00 × 3, 0.98, 0.62 and minority 1.00 × 2, 0.99, 0.36, 0.21.", "The electrons with a U may settle in several states, and this is the lowest that a search found in this cell.", "The band gap is indirect, from Γ to the zone-boundary point k = (0.5, 0.5, 0.5). Both edges of the gap belong to the majority spin. The least direct gap within one spin lies at a point near k = (0.5, 0.41, 0.46). Here k is in the reciprocal axes of the conventional cell."]}, "run_times": {"relaxation_and_ground_state": ["The learned potential PET-OMat, first guess at the structure, which DFT may not use (14 atoms): 9 s on 4 vCPUs (AMD EPYC).", "r²SCAN+U single point, 16 runs: from 8 s (14 atoms, 5×5×5 k-mesh, light settings) to 30 s (28 atoms, 64 k-points, spin-polarised, light settings) on 4 vCPUs (AMD EPYC), summing to 4.5 min.", "r²SCAN+U single point, 3 runs (28 atoms, spin-polarised): from 19 s (64 k-points, light settings) to 28 s (128 k-points) on 16 vCPUs (AMD EPYC), summing to 68 s.", "r²SCAN+U search for the lowest filling of the orbitals, 3 runs (14 atoms, 16 k-points, spin-polarised, light settings): 10 to 12 s each on 4 vCPUs (AMD EPYC), summing to 32 s.", "r²SCAN+U relaxation, 2 runs (spin-polarised): 10 s (14 atoms, 5×5×5 k-mesh, 5 steps) and 29 s (28 atoms, 128 k-points, 6 steps) on 16 vCPUs (AMD EPYC).", "r²SCAN+U single point with band energies, 2 runs (14 atoms, 256 k-points, spin-polarised): 10 s (bands at 21 k-points) and 17 s (bands at 91 k-points) on 16 vCPUs (AMD EPYC).", "r²SCAN+U single point with band energies (14 atoms, 256 k-points, bands at 15 k-points, spin-polarised): 29 s on 4 vCPUs (AMD EPYC).", "Together these used 59 vCPU-minutes."]}}